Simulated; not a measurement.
{"material": "amorphous Nd₀.₇Hf₀.₃O₁.₆₅ on GaN", "family": "amorphous insulators on GaN and silicon carbide", "design": {"channel": "GaN", "host": "Nd", "guest": "Hf", "share": 0.3, "nitrogen": 0}, "what": "one cell of amorphous Nd₀.₇Hf₀.₃O₁.₆₅", "formula": "Hf11Nd26O61", "method": "Quenched from the melt with the learned potential PET-MAD, which also gave the vibrations, and relaxed with its cell in r²SCAN (our DFT code). The gap with vibrations is from one snapshot, so its difference from the gap at rest is noisy. A gap is at Γ. It passes over one filled level for every 20 anions, and up to as many empty ones that are spread over fewer than ten atoms. The optical permittivity is from r²SCAN in VASP.", "check_against_measurements": {"summary": "Barriers for holes were compared with 18 photoemission values from three groups, mostly of simple oxides on GaN. A change of insulator within one group's values was 0.63 eV off, against 1.03 eV for predicting no change, but among the metal oxides alone it was hardly better than predicting no change. Barriers for electrons failed the same check (1.6 eV off, no better than no change), and oxynitrides, the interface's own dipole and the other properties are unchecked.", "properties": {"barrier for holes": {"bar": "missed, with an error in a change of 0.63 eV, where 0.5 was allowed and predicting no change gives 1.03", "least_change_taken_as_resolved": "0.65 eV"}}, "failed": {"barrier for electrons": "an error in a change of 1.63 eV, against a bar of 0.50 and 1.60 for predicting no change"}}, "known_limit": "Against 12 measured cases on GaN and SiC, ten of this method's conduction edges were within about 0.8 eV, as often high as low. MgO's was about 3 eV too low, and that of an oxide of Al and Ti 1.5 eV too high. So a change in the barrier for electrons between insulators was no better than predicting none. Where our DFT code holds a lanthanide's 4f shell in the core, it uses pslibrary's PAW files with an added f projector. That projector was set by agreement with VASP, so a repeat in VASP isn't wholly independent.", "caveats": ["The learned potential treated Nd as La. DFT has Nd with its 4f shell in the core, so the edges leave out any 4f levels.", "By our own rule, a cell is partly crystallised if its cations' strongest Bragg peak is over half a perfect crystal's. Glassy ones have 0.15 to 0.4 of it, and some lie between.", "The hybrid's gaps of these glasses can miss those of real films by about 2 eV either way. Silica's is 9.9 eV against a measured 8.9 (Afanas'ev and Stesmans, 2000), and MgO's barriers on GaN are 2.3 eV for holes and 0.1 for electrons, against a measured 1.2 and 2.8 (Supardan and colleagues, 2019)."], "quench_ps": 14.1, "partly_crystallised": false, "density_g_cm3": 7.42, "optical_permittivity_zz": 4.138, "gap_ev": {"r2scan": 4.236, "hse06": 5.226, "dielectric_dependent_pbe0": 5.89, "dielectric_dependent_pbe0_with_vibrations": 5.622}, "cations": {"Hf": {"anions_around": 5.818, "median_bond_angstrom": 2.086}, "Nd": {"anions_around": 6.731, "median_bond_angstrom": 2.435}}, "largest_force_left_ev_angstrom": 0.036, "structure_from_learned_potential": {"lattice_angstrom": [[11.584, 0.0, 0.0], [0.0, 11.584, 0.0], [0.0, 0.0, 11.584]], "sites_fractional": [["Hf", 0.0435, 0.7364, 0.3055], ["Hf", 0.5104, 0.0136, 0.1411], ["Hf", 0.3066, 0.5564, 0.3854], ["Nd", 0.9823, 0.211, 0.7135], ["Nd", 0.2143, 0.0884, 0.9724], ["O", 0.7415, 0.5378, 0.8769], ["O", 0.6487, 0.8733, 0.5644], ["Nd", 0.9657, 0.9022, 0.7869], ["O", 0.2926, 0.868, 0.9804], ["O", 0.6137, 0.746, 0.3389], ["O", 0.8311, 0.395, 0.376], ["O", 0.424, 0.8852, 0.2334], ["O", 0.1894, 0.6361, 0.2789], ["Hf", 0.1453, 0.7899, 0.0017], ["O", 0.1686, 0.5487, 0.5015], ["O", 0.2207, 0.3678, 0.0644], ["O", 0.1066, 0.8395, 0.1709], ["O", 0.584, 0.0422, 0.7974], ["Nd", 0.9687, 0.4843, 0.5243], ["O", 0.2394, 0.6351, 0.0442], ["Nd", 0.9593, 0.0096, 0.1544], ["O", 0.2587, 0.4175, 0.281], ["Hf", 0.7414, 0.3959, 0.7535], ["O", 0.9646, 0.8145, 0.5863], ["Nd", 0.117, 0.2548, 0.341], ["O", 0.1174, 0.124, 0.1616], ["Nd", 0.2063, 0.7416, 0.6076], ["Nd", 0.4159, 0.7275, 0.1083], ["O", 0.0642, 0.9445, 0.9675], ["O", 0.813, 0.3927, 0.12], ["O", 0.3683, 0.693, 0.487], ["O", 0.0783, 0.1944, 0.8826], ["O", 0.4993, 0.181, 0.6132], ["O", 0.9981, 0.2881, 0.5107], ["O", 0.0867, 0.4485, 0.6996], ["Nd", 0.6812, 0.0632, 0.6238], ["Nd", 0.4807, 0.2437, 0.8092], ["O", 0.226, 0.2734, 0.5257], ["O", 0.8502, 0.152, 0.0662], ["O", 0.3011, 0.5814, 0.7097], ["Nd", 0.26, 0.4753, 0.8938], ["O", 0.8308, 0.5337, 0.6558], ["O", 0.0864, 0.0084, 0.6443], ["O", 0.576, 0.3969, 0.2531], ["Nd", 0.29, 0.0924, 0.5915], ["Nd", 0.3948, 0.3141, 0.1529], ["Nd", 0.7198, 0.0694, 0.942], ["Nd", 0.6387, 0.4528, 0.0252], ["O", 0.9232, 0.6287, 0.3857], ["O", 0.3431, 0.8843, 0.6342], ["Hf", 0.0116, 0.9578, 0.4915], ["O", 0.1373, 0.8296, 0.4247], ["O", 0.6783, 0.1904, 0.4189], ["O", 0.9094, 0.1686, 0.3021], ["O", 0.8764, 0.0648, 0.5273], ["O", 0.3568, 0.1051, 0.1431], ["Nd", 0.5609, 0.3326, 0.502], ["Nd", 0.6867, 0.7438, 0.9102], ["Nd", 0.2447, 0.9784, 0.2771], ["O", 0.8387, 0.0627, 0.7766], ["O", 0.8994, 0.358, 0.8304], ["O", 0.5376, 0.7342, 0.7837], ["O", 0.3117, 0.3423, 0.7542], ["O", 0.5418, 0.9076, 0.0122], ["Hf", 0.146, 0.5123, 0.1508], ["Nd", 0.4334, 0.9085, 0.8164], ["Nd", 0.7479, 0.8189, 0.2196], ["Nd", 0.48, 0.8621, 0.4459], ["O", 0.1248, 0.0656, 0.413], ["O", 0.4428, 0.3949, 0.9773], ["O", 0.5737, 0.1715, 0.0821], ["O", 0.9933, 0.6233, 0.1686], ["O", 0.6191, 0.5466, 0.4804], ["O", 0.6569, 0.0003, 0.2304], ["O", 0.7382, 0.5986, 0.2129], ["O", 0.5778, 0.645, 0.0486], ["O", 0.386, 0.4539, 0.5095], ["Nd", 0.4892, 0.5968, 0.646], ["Hf", 0.8783, 0.5006, 0.2426], ["Hf", 0.2418, 0.4186, 0.6164], ["Nd", 0.953, 0.5673, 0.8293], ["O", 0.7777, 0.2791, 0.6218], ["O", 0.3368, 0.0884, 0.8132], ["O", 0.8041, 0.8854, 0.0298], ["O", 0.0879, 0.7344, 0.8462], ["O", 0.0611, 0.4956, 0.9815], ["O", 0.9238, 0.8752, 0.3264], ["Nd", 0.7864, 0.7268, 0.5714], ["Hf", 0.8471, 0.2231, 0.4523], ["O", 0.6705, 0.2933, 0.8757], ["Hf", 0.5989, 0.5703, 0.3147], ["O", 0.8303, 0.7544, 0.77], ["Nd", 0.7192, 0.2248, 0.2153], ["Nd", 0.982, 0.3064, 0.0199], ["O", 0.0278, 0.4018, 0.2203], ["O", 0.3718, 0.0282, 0.4224], ["O", 0.5741, 0.4157, 0.6933], ["O", 0.4341, 0.5951, 0.2672]]}, "structure_after_r2scan": {"lattice_angstrom": [[11.811, -0.076, -0.043], [-0.076, 11.082, -0.251], [-0.043, -0.251, 11.443]], "sites_fractional": [["Hf", 0.0545, 0.7367, 0.3], ["Hf", 0.5044, 0.0169, 0.1343], ["Hf", 0.3045, 0.5474, 0.3823], ["Nd", 0.9722, 0.2077, 0.7031], ["Nd", 0.2122, 0.1092, 0.9769], ["O", 0.7493, 0.5398, 0.891], ["O", 0.655, 0.8824, 0.5238], ["Nd", 0.9817, 0.9148, 0.7925], ["O", 0.307, 0.8738, 0.9815], ["O", 0.5632, 0.7447, 0.2965], ["O", 0.8358, 0.4007, 0.3753], ["O", 0.4105, 0.8959, 0.2288], ["O", 0.1985, 0.6338, 0.2721], ["Hf", 0.1637, 0.7922, 0.9972], ["O", 0.1706, 0.5444, 0.5], ["O", 0.2214, 0.35, 0.0493], ["O", 0.1238, 0.8456, 0.172], ["O", 0.5837, 0.0439, 0.792], ["Nd", 0.9696, 0.5004, 0.5301], ["O", 0.2481, 0.6295, 0.0394], ["Nd", 0.9636, 0.0037, 0.1572], ["O", 0.2444, 0.3998, 0.277], ["Hf", 0.7417, 0.4038, 0.7557], ["O", 0.943, 0.816, 0.6005], ["Nd", 0.1016, 0.2561, 0.3396], ["O", 0.1199, 0.1313, 0.1622], ["Nd", 0.2101, 0.7391, 0.6165], ["Nd", 0.4186, 0.7147, 0.1274], ["O", 0.0729, 0.946, 0.9737], ["O", 0.8073, 0.3928, 0.1148], ["O", 0.3716, 0.6912, 0.4803], ["O", 0.0683, 0.1813, 0.8727], ["O", 0.5009, 0.1777, 0.6107], ["O", 0.9914, 0.2989, 0.5152], ["O", 0.0945, 0.4639, 0.7059], ["Nd", 0.6832, 0.0692, 0.6214], ["Nd", 0.4833, 0.2422, 0.8093], ["O", 0.2133, 0.2623, 0.5186], ["O", 0.8512, 0.1429, 0.0619], ["O", 0.3122, 0.5817, 0.7132], ["Nd", 0.2535, 0.4664, 0.8857], ["O", 0.8319, 0.5441, 0.6627], ["O", 0.0925, 0.0125, 0.6444], ["O", 0.5875, 0.3891, 0.2354], ["Nd", 0.289, 0.0974, 0.6103], ["Nd", 0.3941, 0.3308, 0.1528], ["Nd", 0.7177, 0.0612, 0.9399], ["Nd", 0.6365, 0.4363, 0.021], ["O", 0.9495, 0.6197, 0.3786], ["O", 0.3533, 0.8775, 0.6429], ["Hf", 0.0061, 0.9513, 0.4926], ["O", 0.1299, 0.8174, 0.4446], ["O", 0.6778, 0.1966, 0.4149], ["O", 0.8985, 0.161, 0.2979], ["O", 0.8781, 0.0714, 0.5332], ["O", 0.3605, 0.1221, 0.146], ["Nd", 0.5616, 0.3337, 0.5074], ["Nd", 0.6924, 0.7403, 0.9419], ["Nd", 0.2449, 0.9974, 0.271], ["O", 0.8358, 0.0562, 0.7748], ["O", 0.8989, 0.3609, 0.8249], ["O", 0.5918, 0.7468, 0.7592], ["O", 0.3069, 0.3211, 0.7415], ["O", 0.553, 0.9025, 0.005], ["Hf", 0.1448, 0.5021, 0.1421], ["Nd", 0.4436, 0.9075, 0.8217], ["Nd", 0.7368, 0.8395, 0.2626], ["Nd", 0.4697, 0.8702, 0.4407], ["O", 0.0997, 0.0575, 0.3939], ["O", 0.4403, 0.3896, 0.9679], ["O", 0.5812, 0.169, 0.0666], ["O", 0.9998, 0.6217, 0.1579], ["O", 0.6095, 0.5565, 0.4748], ["O", 0.632, 0.014, 0.2432], ["O", 0.7463, 0.6181, 0.2365], ["O", 0.5719, 0.6291, 0.0525], ["O", 0.3848, 0.442, 0.5057], ["Nd", 0.4869, 0.6056, 0.6389], ["Hf", 0.8816, 0.5061, 0.2406], ["Hf", 0.2402, 0.413, 0.6118], ["Nd", 0.9585, 0.5744, 0.8357], ["O", 0.7691, 0.2792, 0.6201], ["O", 0.3455, 0.0863, 0.8262], ["O", 0.7935, 0.8806, 0.0751], ["O", 0.1073, 0.7369, 0.833], ["O", 0.0682, 0.489, 0.9736], ["O", 0.9298, 0.8731, 0.3256], ["Nd", 0.764, 0.7401, 0.6324], ["Hf", 0.8431, 0.2283, 0.4498], ["O", 0.6731, 0.2878, 0.8683], ["Hf", 0.5967, 0.5677, 0.3054], ["O", 0.8469, 0.7652, 0.8171], ["Nd", 0.7193, 0.2215, 0.2124], ["Nd", 0.969, 0.3012, 0.0093], ["O", 0.0218, 0.3933, 0.205], ["O", 0.3527, 0.0286, 0.4348], ["O", 0.5768, 0.4293, 0.6955], ["O", 0.4261, 0.5502, 0.2531]]}, "run_times": ["r²SCAN and HSE06 on the channel's crystal in our DFT code (4 atoms): 11 s on 16 vCPUs (Intel Xeon).", "melt, quench and vibrations of the glass with PET-MAD, 6 runs (98 atoms): 1,223 to 2,092 s each on 4 vCPUs (AMD EPYC, Intel Xeon).", "r²SCAN relaxation of the glass in our DFT code, 6 runs (98 atoms): 242 to 1,511 s each on 16 vCPUs (Intel Xeon).", "levels of the glass in our DFT code, once with HSE06 and twice with dielectric-dependent PBE0, 6 runs (98 atoms): 516 to 1,019 s each on 16 vCPUs (Intel Xeon).", "melt and quench of the insulator on the channel with PET-MAD, 10 runs (275 atoms): 570 to 1,276 s each on 16 vCPUs (AMD EPYC, Intel Xeon).", "r²SCAN relaxation of the stack in our DFT code, 10 runs (365 atoms): 674 to 1,473 s each on 16 vCPUs (Intel Xeon)."]}